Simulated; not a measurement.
{"formula": "Na3Ba3Sb2As", "space_group": "P-62m", "property": "refractive index and optical absorption", "method": {"name": "r²SCAN+rVV10 by independent particles, moved to HSE06's gap, without excitons, local fields, phonons or spin–orbit coupling", "program": "dft", "known_error": "In our tests on 54 crystals with direct gaps over 1.2 eV, it missed the refractive index measured below the gap by 3% on average, while Abbe numbers were about a quarter too high, and absorption near the edge was often only half the measured."}, "notes": ["If p, d or f levels of Sb form a band edge, spin–orbit coupling mixes them, which can brighten a weak or forbidden transition, though not one that parity forbids, and can shrink the spread between polarisations.", "The onsets share the error of HSE06's gap. In our tests on 150 semiconductors to which it gave 1 to 4 eV, HSE06 missed the measured gap by 0.3 eV on average, and was up to about 1 eV too narrow in ionic ones.", "The remaining notes are on the crystal's structure and ground state.", "Without spin–orbit coupling, a narrow gap in r²SCAN+rVV10 of a compound of Sb, Te, Hg or Tl can be too wide as well as too narrow."], "caution": "Some of these results are doubtful; see the notes after them.", "values": {"refractive_index_at_long_wavelengths": 2.87, "electronic_permittivity": 8.24, "refractive_index_at_589_nm": 3.6, "refractive_index_at_589_nm_by_polarisation": {"across c": 3.73, "along c": 3.32}, "birefringence_at_long_wavelengths": 0.025, "birefringence_at_589_nm": 0.406, "abbe_number": null, "onset_of_direct_absorption_at_1_per_μm_eV": 1.46, "onset_above_band_gap_eV": 0.2, "onset_of_direct_absorption_at_10_per_μm_eV": 2.0, "direct_absorption_at_589_nm_per_μm": 10, "efficiency_of_an_ideal_solar_cell_0.5_μm_thick_by_direct_absorption_percent": 27.6}, "structure": {"cell": {"a": 8.366, "c": 4.968}, "sites": [["Na", "3f", 0.2355, 0, 0], ["Ba", "3g", 0.5983, 0, 0.5], ["Sb", "2c", "1/3", "2/3", 0], ["As", "1b", 0, 0, 0.5]], "relaxed_in": "r²SCAN+rVV10", "starting_structure": "a calculated one from the Open Quantum Materials Database"}, "ground_state": {"method": "r²SCAN+rVV10", "program": "dft", "energy_above_hull_meV_per_atom": 15, "magnetic_order": "none"}, "notes_on_the_results": {"notes": ["Every transition is moved up by 0.19 eV, which makes the least direct gap 1.25 eV, as in HSE06. That is also its band gap.", "The transition across r²SCAN+rVV10's least direct gap, at Γ, is weak: its Kane energy 2|p|²/m is 0.51 eV, as a mean over polarisations (0.00 across c and 1.5 along c). The first transition at that point whose mean Kane energy is 1 eV or more lies 0.35 eV higher.", "Some polarisation reaches 1 per μm at 1.32 eV, and at 1.72 eV all of them do, a spread of 0.41 eV. By axis, it is first reached at 1.72 eV across c and 1.32 eV along c.", "Up to 8 eV, the mean ε₂, smoothed by 0.1 eV, has a peak of 14 at 3.1 eV.", "Light of 589 nm lies above the direct gap, so the index there is the real part of a complex one, which we haven't tested and which can change fast with the wavelength. The mean index rises by 0.0630 from 656 to 486 nm, for an Abbe number of 41.3, which doesn't count, since the crystal absorbs at or near those wavelengths.", "Sunlight (AM1.5G) offers 37.4 mA/cm² above the band gap of 1.25 eV, of which a film 500 nm thick on a mirror, with no reflection at its front, absorbs 31.4. With only the radiative loss of a perfect absorber with that gap, a film's efficiency would be 27.6%.", "Spin–orbit coupling, which is left out, narrows the least direct gap by 0.07 eV, and may move the onsets by as much."]}, "run_times": {"this_property": ["HSE06 single point with band energies (9 atoms, 96 k-points, bands at 1 k-point): 19 s on 16 vCPUs (AMD EPYC).", "r²SCAN+rVV10 single point with independent-particle optics (9 atoms, 96 k-points, 119 bands, k·p interpolation between the k-points): 62 s on 4 vCPUs (Intel Xeon).", "r²SCAN+rVV10 single point with independent-particle optics (9 atoms, 96 k-points, 1 k-point for the optics, 31 empty bands): 41 s on 4 vCPUs (Intel Xeon).", "Together these used 12 vCPU-minutes."]}}